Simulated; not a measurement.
{"material": "amorphous Ge₃₁Te₆₉", "nominal_atomic_percent": {"Ge": 31.0, "Te": 69.0}, "how_its_cells_were_made": "A learned potential (a NEP) cooled 6 melts of about 100 atoms (starting temperature 1200 K) at 0.7 to 2.1 K/ps, under 0.3 GPa, and another, PET-MAD, annealed them. VASP, in r²SCAN+rVV10 without spin, then relaxed each glass's atoms and volume at 0 K. The melts were cooled under a load, which was chosen to bring six trial glasses near their measured densities. So fast a quench leaves more disorder than a real glass has, and the composition may really crystallise or unmix.", "cell": "Number 6 of 6. One cell's values scatter about the glass's.", "atoms_in_the_cell": {"Ge": 31, "Te": 69}, "structure": {"method": "A learned potential's quench, last relaxed in r²SCAN+rVV10 by our DFT code.", "cubic_cell_side_angstrom": 15.104, "positions_angstrom": {"Ge": [[0.26, 10.37, 11.36], [0.87, 6.62, 12.11], [7.81, 3.85, 1.95], [12.72, 6.17, 6.75], [14.44, 14.05, 12.03], [4.78, 1.33, 2.5], [1.39, 10.31, 9.11], [10.58, 14.48, 4.37], [12.81, 11.56, 3.02], [11.97, 5.98, 12.62], [9.75, 12.21, 1.29], [13.26, 12.38, 8.83], [9.27, 5.01, 7.28], [13.24, 5.26, 14.65], [9.59, 8.61, 7.07], [4.19, 4.73, 0.69], [3.33, 3.42, 7.94], [3.53, 8.93, 1.61], [6.88, 11.1, 11.48], [6.05, 8.01, 13.81], [7.65, 7.22, 0.62], [11.37, 8.62, 0.5], [1.5, 11.2, 3.61], [12.93, 7.89, 8.72], [12.75, 1.48, 13.78], [5.1, 1.86, 11.4], [7.84, 2.04, 5.58], [1.73, 1.95, 12.85], [2.39, 6.59, 8.7], [4.96, 12.04, 0.15], [2.66, 14.12, 10.58]], "Te": [[9.51, 3.34, 3.92], [13.25, 7.07, 1.42], [5.41, 2.69, 4.67], [6.73, 1.76, 0.8], [7.21, 8.43, 6.12], [3.67, 12.84, 6.44], [4.62, 13.84, 2.76], [7.12, 13.71, 3.8], [9.99, 10.9, 8.19], [9.14, 15.06, 6.55], [7.55, 3.22, 7.96], [3.6, 7.21, 14.63], [12.77, 14.59, 5.82], [10.35, 11.73, 4.02], [7.15, 9.31, 9.7], [2.41, 4.69, 2.7], [9.23, 5.14, 0.13], [12.2, 3.12, 0.63], [5.84, 10.1, 1.87], [14.41, 9.82, 4.11], [14.18, 3.05, 4.45], [10.98, 14.72, 13.65], [0.57, 4.72, 14.02], [2.43, 1.98, 1.65], [6.39, 13.31, 6.53], [9.82, 6.86, 9.03], [9.2, 8.83, 1.99], [7.64, 1.76, 12.02], [3.15, 7.95, 10.81], [8.16, 6.0, 5.08], [2.59, 1.86, 5.94], [6.53, 4.62, 13.4], [13.73, 6.04, 10.63], [12.87, 10.99, 11.01], [15.07, 1.76, 6.74], [8.84, 11.54, 13.1], [1.5, 12.41, 12.52], [15.06, 0.34, 14.33], [0.0, 8.78, 13.4], [13.89, 13.96, 2.69], [10.47, 4.0, 11.79], [12.48, 10.83, 6.9], [4.52, 1.27, 8.93], [4.9, 10.32, 13.02], [7.05, 6.88, 11.65], [6.02, 13.17, 10.11], [0.64, 0.87, 10.49], [7.28, 13.33, 14.51], [1.25, 4.29, 9.24], [12.34, 11.1, 0.44], [12.04, 14.68, 8.56], [11.5, 3.81, 6.81], [0.48, 8.27, 7.63], [1.1, 13.66, 4.26], [4.02, 10.06, 9.07], [4.52, 5.71, 7.42], [2.81, 7.57, 3.66], [11.33, 7.91, 5.23], [3.29, 10.27, 5.27], [4.15, 4.22, 11.9], [10.48, 8.05, 13.2], [8.2, 14.79, 10.23], [1.84, 10.85, 1.04], [14.74, 5.64, 5.08], [6.09, 5.91, 2.39], [10.71, 14.79, 1.39], [3.83, 0.09, 12.92], [0.69, 12.68, 8.27], [12.74, 2.49, 11.37]]}}, "density": {"method": "The volume that VASP's r²SCAN+rVV10 gave after the learned potential's quench.", "known_error": "It was about 4% under the measured density in 32 chalcogenide glasses and films.", "g_per_cm3": 5.33}, "thermal_conductivity": {"method": "Calculated by the harmonic theory of Allen and Feldman, in r²SCAN+rVV10 without spin, by our plane-wave PAW DFT code. That relaxed the cell's atoms again at its volume, to 0.003 eV/Å, and found its force constants by perturbation theory, at 300 eV and Γ. They were interpolated to 4×4×4 wavevectors, with the long-ranged forces of the Born charges. A mode's diffusivity sums its couplings to the others by the heat flux, and we gave that sum's delta function a Gaussian's standard deviation of 0.28 meV, which is four spacings of the lower half of the modes. The modes have Bose–Einstein statistics, and the structure is frozen at every temperature. Anharmonicity, the long free paths of sound waves, any electrons' heat and a film's interfaces are left out.", "known_error": "It usually reads low, and it failed its check on changes. For about 35 chalcogenide glasses and films at room temperature, it gave a median of about 0.75 of the measured value, and 0.6 to 1.15 for eight in ten. Most bulk selenides read about 0.7, as did Ge₂Sb₂Te₅, the best-measured film, while one laboratory's films and two Te-rich glasses mostly read high. It followed the changes among bulk Ge–Ga–Se glasses, but among like tellurides it did worse than assuming none. Other temperatures are unchecked, and many such glasses soften or crystallise below 600 K.", "at_300_k_w_per_m_k": 0.118, "along_x_y_and_z_at_300_k_w_per_m_k": [0.122, 0.138, 0.0954], "by_temperature_w_per_m_k": {"100 K": 0.112, "150 K": 0.116, "200 K": 0.117, "250 K": 0.118, "300 K": 0.118, "400 K": 0.119, "500 K": 0.119, "600 K": 0.119}}, "dielectric_response": {"method": "Perturbation theory in r²SCAN+rVV10 by our DFT code, on one shifted k-point, with the ions' part from the harmonic modes at Γ. One soft mode can dominate that part in a cell.", "known_error": "These weren't checked against measurements, and defect levels in a quenched cell's gap can inflate them. In 99 chalcogenide cells the electronic constant was a median 6% above that of a method in VASP, and the static one 9%. In this cell, the program warned that the k-points may be too few for this response.", "electronic_dielectric_constant": 14.3, "static_dielectric_constant": 22.2, "mean_born_charges_e": {"Ge": 2.01, "Te": -0.9}}, "notes_on_the_results": {"remarks": ["1 of the 6 melts showed Bragg peaks at first, and ended amorphous only when cooled again, faster."]}, "run_times": ["r²SCAN+rVV10 relaxation, perturbation theory with a field and Allen–Feldman sums in our DFT code (100 atoms): 2,981 s on 16 vCPUs (AMD EPYC)."]}